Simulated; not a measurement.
{"formula": "HfSnSi2O7", "space_group": "C2", "property": "large polarons", "method": {"name": "r²SCAN, by Fröhlich's model and Feynman's solution of it, from the band masses, the Born charges and the vibrations at Γ", "program": "dft", "known_error": "In our tests on six simple semiconductors and halides, the electrons' coupling lay within 20% of the value that follows from measurements in five (listed by Devreese, arXiv:cond-mat/0004497) and was half of it in CuCl (whose measured phonon we took from memory), and holes, edges of d or f bands and compounds of Pb, Bi or Po weren't tested."}, "notes": ["Spin–orbit coupling is left out. Where an edge is made of the levels of Hf or Sn, other than s levels, it can change that carrier's mass severalfold, and the other values change with the mass.", "Masses are in electron masses, at the polar phonons' energy from each band edge, and α is the Fröhlich coupling. The model leaves out short-range forces, which can trap a carrier whatever its α.", "Here k is in the reciprocal vectors of the cell that is given.", "The remaining notes are on the crystal's structure and ground state.", "The gap in r²SCAN is typically 20 to 30% too narrow, by our tests."], "values": {"electron_frohlich_coupling": 4.53, "electron_polaron_binding_meV": 242, "electron_polaron_mass_m_e": 4.3, "hole_frohlich_coupling": 6.7, "hole_polaron_binding_meV": null, "hole_polaron_mass_m_e": null, "mean_longitudinal_polar_phonon_meV": 50}, "structure": {"cell": {"a": 7.013, "b": 8.667, "c": 4.661, "beta": 100.49}, "sites": [["Hf", "2a", 0, 0, 0], ["Sn", "2a", 0, 0.3931, 0], ["Si", "4c", 0.2111, 0.6812, 0.428], ["O", "2b", 0, 0.6268, 0.5], ["O", "4c", 0.1373, 0.1926, 0.2632], ["O", "4c", 0.1808, 0.8404, 0.2381], ["O", "4c", 0.2081, 0.0447, 0.7575]], "relaxed_in": "r²SCAN", "starting_structure": "a calculated one from the Open Quantum Materials Database"}, "ground_state": {"method": "r²SCAN", "program": "dft", "energy_above_hull_meV_per_atom": 97, "magnetic_order": "none"}, "notes_on_the_results": {"notes": ["ε∞ is 3.82 and ε₀ is 31.2, and 1/ε∞ − 1/ε₀, as a mean over directions, is 0.220. The longitudinal polar modes that screen most lie between 11 and 131 meV. One mean stands for them only roughly.", "Electrons, at the zone-boundary point k = (0, 0, 0.5): the conductivity mass is 1.2, and α uses ⟨√m⟩² = 1.3. Summed over the polar modes, α is 4.53, and with a mean phonon of 50 meV the length √(ħ/2mω) is 7.7 Å. The polaron is bound by 242 meV, and its mass is 4.3. With the band's anisotropy, the coupling adds to the polaron's mass, to first order, as α = 5.20 would in a round band. By direction and band, the masses run from about 0.66 to 3.3 or more, so one mass stands for them only roughly.", "Holes, at the zone-boundary point k = (0, 0, 0.5): the conductivity mass is 2.3, and α uses ⟨√m⟩² = 2.7. Summed over the polar modes, α is 6.70, and with a mean phonon of 49 meV the length √(ħ/2mω) is 5.4 Å. The polaron is bound by 375 meV, and its mass is 47. With the band's anisotropy, the coupling adds to the polaron's mass, to first order, as α = 8.84 would in a round band. By direction and band, the masses run from about 0.93 to 17 or more, so one mass stands for them only roughly. The polaron's binding and mass count as no value, since so strongly coupled a carrier may well trap itself and hop, which a large polaron's model doesn't describe.", "Each band within 0.12 eV of an edge is calculated out to 0.4 Å⁻¹ from it, and interpolated smoothly between the calculated directions. The conductivity mass is from the carriers' mean squared speed in those bands, by Boltzmann's weights. Their kT is set to two fifths of the phonons' energy, so that a parabolic band's current would be carried at that energy.", "For the coupling and the range of masses, a band is taken as a parabola in each direction, which understates α and the polaron's mass where it flattens further out. Where it doesn't reach the phonons' energy, the parabola is fitted where it comes nearest to that, and is rough. In the coupling, a split-off band counts by its Boltzmann factor at 300 K, or is left out if it's over 0.04 eV away and flat in some direction. A polaron's mass is the conductivity mass times the factor that Feynman's whole solution gives for the ellipsoid that best fits its band."]}, "run_times": {"this_property": ["r²SCAN DFPT Γ-point phonons, permittivity and Born charges with their ground state (11 atoms, 75 k-points, further k-points of its own for the field's response): 23 s on 16 vCPUs (AMD EPYC).", "r²SCAN single point with band energies (11 atoms, 75 k-points, bands at 105 k-points): 12 s on 4 vCPUs (AMD EPYC).", "Together these used 6.9 vCPU-minutes."]}}